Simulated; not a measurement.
{"formula": "PdC10N2H8I2Cl2", "space_group": "P-1", "property": "Bader charges", "method": {"name": "r²SCAN+rVV10, with Bader's analysis of the density", "program": "our DFT code", "known_error": "In our tests on over 100 crystals, our DFT code's and VASP's mean charges of an element differed by 0.01 e in the median, and by about 0.3 e at most, in perchlorates, where our DFT code's match a calculation with all the electrons."}, "notes": ["Sites are numbered by element in the order of the structure's list, and are given only where an element's atoms differ by 0.05 e or more.", "A Bader charge is not an oxidation state: in a salt it's usually smaller, and in an alloy it also counts how the atoms share the space.", "Our own script averages the atoms' charges, and gives any maximum of the density on a bond between two like atoms of a non-metal or metalloid to those atoms.", "The values leave out spin–orbit coupling.", "The remaining notes are on the crystal's structure and ground state.", "In a crystal of molecules, the gap in r²SCAN+rVV10 was typically 35 to 45% narrower than by G₀W₀ in our tests."], "values": {"mean_charges_e": {"N": -1.26, "H": 0.12, "Pd": 0.78, "C": 0.16, "I": 0.19, "Cl": -0.57}, "charges_of_unlike_sites_e": {"C1": -0.01, "C2": 0.5, "C3": 0.0, "C4": 0.54, "C5": -0.24}, "mean_basin_volumes_Å3": {"N": 11.8, "H": 5.6, "Pd": 17.9, "C": 10.5, "I": 41.0, "Cl": 30.4}}, "structure": {"cell": {"a": 4.101, "b": 8.366, "c": 10.131, "alpha": 90.89, "beta": 97.14, "gamma": 102.23}, "sites": [["N", "2i", 0.0334, 0.1741, 0.8643], ["H", "2i", 0.0978, 0.5118, 0.6106], ["H", "2i", 0.1168, 0.4495, 0.1759], ["H", "2i", 0.1586, 0.6781, 0.0154], ["H", "2i", 0.2151, 0.0333, 0.7334], ["Pd", "1a", 0, 0, 0], ["C", "2i", 0.0375, 0.5616, 0.1983], ["C", "2i", 0.0598, 0.6857, 0.109], ["C", "2i", 0.0785, 0.4157, 0.6814], ["C", "2i", 0.1437, 0.1492, 0.748], ["C", "2i", 0.1648, 0.2682, 0.6536], ["I", "2i", 0.2975, 0.2214, 0.466], ["Cl", "2i", 0.4034, 0.1763, 0.1474]], "relaxed_in": "r²SCAN+rVV10", "starting_structure": "a measured one from the Crystallography Open Database"}, "ground_state": {"method": "r²SCAN+rVV10", "program": "our DFT code", "energy_above_hull_meV_per_atom": 310, "magnetic_order": "none"}, "run_times": {"this_property": ["Our DFT code, r²SCAN+rVV10 single point with Bader charges (25 atoms, 128 k-points): 23 s on 16 vCPUs (AMD EPYC)."]}}